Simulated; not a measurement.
{"formula": "AlAs", "space_group": "F-43m", "property": "the elastic constants, and the bulk, shear and Young's moduli", "method": {"name": "small strains, starting from the crystal as relaxed in vdW-DF2", "program": "VASP 6.6.1", "run_in": "vdW-DF2", "as_run": ["VASP strained the relaxed crystal, in vdW-DF2."], "in_general": "The cell is strained slightly along each independent direction, its atoms are relaxed, and the elastic constants are read from the stresses, in the ground state's own method and magnetic order. The moduli are Hill's means for a dense polycrystal at 0 K. They say how a perfect crystal gives at first, and nothing of when it yields or breaks. Our DFT code, VASP or ABINIT gives the forces and stresses, and our own scripts fit the constants to them. Outside our DFT code they also relax the atoms, and they correct VASP's stress for its cutoff."}, "notes": ["VASP strained the relaxed crystal, in vdW-DF2."], "structure": {"cell": {"a": 5.828}, "sites": [["Al", "4a", 0, 0, 0], ["As", "4c", 0.25, 0.25, 0.25]], "relaxed_in": "vdW-DF2", "starting_structure": "a measured one from the Crystallography Open Database"}, "values": {"bulk_modulus_in_GPa": 57, "shear_modulus_in_GPa": 40, "Young's_modulus_in_GPa": 97}, "notes_on_the_results": {"notes": ["Elastic constants in GPa (atoms relaxed under strains of about 1%): C₁₁ = 94.7, C₁₂ = 38.5, C₄₄ = 50.3.", "A polycrystal, by Hill's mean: bulk modulus 57.2 GPa, shear modulus 39.8 GPa, Young's modulus 97.0 GPa, Poisson's ratio 0.22."]}, "run_times": {"this_calculation": ["The learned potential PET-OMat, finite-difference Hessian to precondition DFT's relaxation, 2 runs (2 atoms): 8 s each on 4 vCPUs (AMD EPYC).", "VASP, vdW-DF2 relaxation in a fixed cell for the elastic constants, 2 runs (2 atoms, 7×7×7 k-mesh, 2 steps): 24 to 29 s each on 16 vCPUs (AMD EPYC).", "Together these used 15 vCPU-minutes."]}}